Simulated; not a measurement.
{"formula": "Pd2MnAl", "space_group": "Fm-3m", "property": "Raman spectrum", "method": {"name": "harmonic modes at Γ, from force constants by displacements in r²SCAN", "program": "The DFT code, with our own scripts for the modes and their symmetries", "known_error": "In our tests on 8 metals, half of 23 measured Raman lines were met within 2.1%, but three were 13 to 15% off."}, "notes": ["The lines' areas aren't calculated.", "Scattering by magnons is left out.", "The k-points can move a metal's low modes far: in our tests a denser mesh raised one by half in one metal, and made a large imaginary one real in another.", "The remaining notes are on the crystal's structure and ground state.", "r²SCAN can give a metal moments that are too large, or that the real one lacks, and can choose the wrong order."], "caution": "Some of these results are doubtful; see the notes after them.", "structure": {"cell": {"a": 6.151}, "sites": [["Pd", "8c", 0.25, 0.25, 0.25], ["Mn", "4a", 0, 0, 0], ["Al", "4b", 0.5, 0.5, 0.5]], "relaxed_in": "r²SCAN", "starting_structure": "a calculated one from the Materials Project"}, "values": {"lines_allowed_by_symmetry": 1, "strongest_line_cm-1": 129, "strongest_line_percent_of_area": null, "strongest_line_efficiency_1e-9_per_cm_per_sr": null, "total_efficiency_1e-9_per_cm_per_sr": null, "lines": [{"frequency_cm-1": 129, "symmetry": "T2g", "kinetic_energy_and_motion": "Pd 100%"}], "optical_modes_by_where_symmetry_allows_them": {"Raman": "T2g", "infrared": "2T1u"}}, "ground_state": {"method": "r²SCAN", "program": "dft", "energy_above_hull_meV_per_atom": 17, "magnetic_order": "ferromagnetic", "kind_of_order_is_decided_in_this_method": false}, "notes_on_the_results": {"notes": ["In r²SCAN the crystal has no gap, so any laser would be in resonance.", "A separate calculation of its harmonic spectrum, by frozen waves, found no imaginary mode at its own wavevectors.", "The remaining notes are on the crystal's structure and ground state.", "The magnetic order is undecided, since the lowest states are too close to rank with confidence."]}, "run_times": {"this_property": ["r²SCAN finite-difference Γ-point phonons with their ground state (4 atoms, 15×15×15 k-mesh, spin-polarised): 71 s on 16 vCPUs (AMD EPYC)."]}}